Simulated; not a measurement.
{"formula": "Cd2Si(P2O7)2", "space_group": "C2/c", "property": "surface energy and band edges", "of": {"face": "(1 0 0)", "termination": "Cd, with O at 0.75 Å beneath it as cut"}, "method": {"name": "r²SCAN on a slab, with HSE06 for the band edges that are marked so", "program": "dft", "known_error": "In our tests on ten faces, ionisation energies were on average 0.4 eV off in HSE06 and 0.8 in r²SCAN, and up to 1.1 and 1.7 too low (MgO), and seven faces' affinities 0.3 and 0.4 eV off on average, and up to 0.9 and 1.2; the surface energy is untested."}, "notes": ["The band edges are the crystal's own, and leave out the face's states in the gap.", "The cut parts a slightly buckled plane of atoms, and a face that ends in the whole plane can have very different values.", "The cut breaks 18.5 Cd–O (2.21 to 2.34 Å) bonds per nm², for the two new faces together.", "The slab is bare and stoichiometric. A learned potential (PET-OMat) chose its cut and starting positions, from which r²SCAN relaxed it, with its middle held. A reconstruction may have been missed.", "The remaining notes are on the crystal's structure and ground state.", "The gap in r²SCAN is typically 20 to 30% too narrow, by our tests."], "caution": "Some of these results are doubtful; see the notes after them.", "structure": {"cell": {"a": 17.321, "b": 5.171, "c": 12.545, "beta": 103.38}, "sites": [["Cd", "8f", 0.2446, 0.1561, 0.1317], ["Si", "4e", 0, 0.8588, 0.25], ["P", "8f", 0.118, 0.3543, 0.6295], ["P", "8f", 0.1314, 0.1746, 0.4139], ["O", "8f", 0.0415, 0.3237, 0.6751], ["O", "8f", 0.0636, 0.04, 0.3285], ["O", "8f", 0.089, 0.2114, 0.5139], ["O", "8f", 0.1323, 0.3663, 0.1146], ["O", "8f", 0.1476, 0.431, 0.3704], ["O", "8f", 0.1863, 0.1993, 0.6974], ["O", "8f", 0.2, 0.0086, 0.9508]], "relaxed_in": "r²SCAN", "starting_structure": "a calculated one from the Materials Project", "slab": {"atoms": 126, "thickness_A": 25.3, "surface_cell": {"a": 5.17, "b": 12.54, "gamma": 90.0}}}, "values": {"surface_energy_J_per_m2": 0.74, "ionisation_energy_eV": 7.49, "electron_affinity_eV": 2.51, "ionisation_energy_hse06_eV": 8.31, "electron_affinity_hse06_eV": 2.12, "gap_at_face_eV": 4.68, "filled_surface_states_above_valence_top_eV": 0.3, "tensile_surface_stress_averaged_over_directions_N_per_m": -2.1, "outer_atoms_move_out_from_slab_middle_A": {"Cd": -0.9}}, "ground_state": {"method": "r²SCAN", "program": "dft", "energy_above_hull_meV_per_atom": 4, "magnetic_order": "none"}, "notes_on_the_results": {"notes": ["Relaxing moves O atoms by up to 1.8 Å, so the values are of a face that has rearranged, and may no longer end as it was cut.", "The remaining notes are on the crystal's structure and ground state.", "Learned potentials relaxed some other structures of this formula and put them higher, and DFT didn't calculate them, so one may still be lower."]}, "run_times": {"this_property": ["The learned potential PET-OMat, first guess at the structure, which DFT may not use (42 atoms): 8 s on 4 vCPUs (AMD EPYC).", "The learned potential PET-OMat, screening and relaxations of candidate slabs, 3 runs (at most 128 atoms): from 3.4 min (1 face) to 24 min (13 faces) on 16 vCPUs (AMD EPYC), summing to 33 min.", "r²SCAN relaxation in a fixed cell, 6 runs (cell with vacuum): from 30 s (42 atoms, 8 k-points, 8 steps) to 8.2 min (210 atoms, 4 k-points, 11 steps) on 16 vCPUs, summing to 16 min.", "r²SCAN single point, 10 runs: from 14 s (42 atoms, 24 k-points) to 3.2 min (210 atoms, 6 k-points, cell with vacuum) on 16 vCPUs (Intel Xeon), summing to 9.6 min.", "r²SCAN single point with band energies, 3 runs (cell with vacuum): from 1.7 min (84 atoms, 12 k-points, bands at 22 k-points) to 10 min (210 atoms, 6 k-points, bands at 14 k-points) on 16 vCPUs (Intel Xeon), summing to 14 min.", "r²SCAN single point with band energies, 2 runs (42 atoms, bands at 1 k-point): 34 s (15 k-points) and 37 s (16 k-points) on 4 vCPUs (Intel Xeon).", "HSE06 single point with band energies (42 atoms, 15 k-points, bands at 2 k-points): 57 s on 16 vCPUs (Intel Xeon).", "HSE06 single point (84 atoms, 3 k-points, cell with vacuum): 1.8 min on 16 vCPUs (Intel Xeon).", "Together these used 20 vCPU-hours.", "These runs were for 3 cuts of its faces together."]}}